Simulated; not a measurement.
{"formula": "Au3In2Sb", "space_group": "Cmcm", "property": "Bader charges", "method": {"name": "r²SCAN, with Bader's analysis of the density", "program": "our DFT code", "known_error": "In our tests on over 100 crystals, our DFT code's and VASP's mean charges of an element differed by 0.01 e in the median, and by about 0.3 e at most, in perchlorates, where our DFT code's match a calculation with all the electrons."}, "notes": ["A Bader charge is not an oxidation state: in a salt it's usually smaller, and in an alloy it also counts how the atoms share the space.", "Our own script averages the atoms' charges, and gives any maximum of the density on a bond between two like atoms of a non-metal or metalloid to those atoms.", "Electrons between the atoms, as in an electride, count as an atom's unless the density has a maximum there.", "The values leave out spin–orbit coupling."], "values": {"mean_charges_e": {"Au": -0.64, "In": 0.75, "Sb": 0.44}, "mean_basin_volumes_Å3": {"Au": 23.8, "In": 20.3, "Sb": 24.5}}, "structure": {"cell": {"a": 13.005, "b": 7.475, "c": 5.62}, "sites": [["Au", "4a", 0, 0, 0], ["Au", "8e", 0.3329, 0, 0], ["In", "8g", 0.1687, 0.1645, 0.25], ["Sb", "4c", 0, 0.6746, 0.25]], "relaxed_in": "r²SCAN", "starting_structure": "a calculated one from the Alexandria database"}, "ground_state": {"method": "r²SCAN", "program": "our DFT code", "energy_above_hull_meV_per_atom": 4, "magnetic_order": "none"}, "run_times": {"this_property": ["Our DFT code, r²SCAN single point with Bader charges (12 atoms, 336 k-points): 45 s on 16 vCPUs (AMD EPYC)."]}}